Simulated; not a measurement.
{"formula": "Y2O2Se", "space_group": "P-3m1", "property": "refractive index and optical absorption", "method": {"name": "r²SCAN by independent particles, moved to HSE06's gap, without excitons, local fields, phonons or spin–orbit coupling", "program": "dft", "known_error": "In our tests on 54 crystals with direct gaps over 1.2 eV, it missed the refractive index measured below the gap by 3% on average, while Abbe numbers were about a quarter too high, and absorption near the edge was often only half the measured."}, "notes": ["The onsets share the error of HSE06's gap. In our tests on 150 semiconductors to which it gave 1 to 4 eV, HSE06 missed the measured gap by 0.3 eV on average, and was up to about 1 eV too narrow in ionic ones.", "The remaining notes are on the crystal's structure and ground state.", "The gap in r²SCAN is typically 20 to 30% too narrow, by our tests."], "caution": "Some of these results are doubtful; see the notes after them.", "values": {"refractive_index_at_long_wavelengths": 2.23, "electronic_permittivity": 4.99, "refractive_index_at_589_nm": 2.31, "refractive_index_at_589_nm_by_polarisation": {"across c": 2.29, "along c": 2.33}, "birefringence_at_long_wavelengths": 0.036, "birefringence_at_589_nm": 0.036, "abbe_number": 24, "onset_of_direct_absorption_at_1_per_μm_eV": 4.05, "onset_above_band_gap_eV": 0.87, "onset_of_direct_absorption_at_10_per_μm_eV": 4.8, "direct_absorption_at_589_nm_per_μm": 0, "efficiency_of_an_ideal_solar_cell_0.5_μm_thick_by_direct_absorption_percent": 0.2}, "structure": {"cell": {"a": 3.833, "c": 6.804}, "sites": [["Y", "2d", "1/3", "2/3", 0.2912], ["O", "2d", "1/3", "2/3", 0.6254], ["Se", "1a", 0, 0, 0]], "relaxed_in": "r²SCAN", "starting_structure": "a calculated one from the Materials Project"}, "ground_state": {"method": "r²SCAN", "program": "dft", "energy_above_hull_meV_per_atom": 0, "magnetic_order": "none"}, "notes_on_the_results": {"notes": ["Every transition is moved up by 0.50 eV, which makes the least direct gap 3.40 eV, as in HSE06. The band gap in HSE06 is 3.18 eV, and without phonons nothing is absorbed between the two.", "The transition across r²SCAN's least direct gap, at Γ, is forbidden or nearly so: its Kane energy 2|p|²/m is under 0.01 eV. The first transition at that point whose mean Kane energy is 1 eV or more lies 0.86 eV higher.", "Direct absorption that is under 1 per μm, but can still matter in a thick piece, begins at the least direct gap of 3.40 eV.", "Some polarisation reaches 1 per μm at 3.99 eV, and at 4.25 eV all of them do, a spread of 0.26 eV. By axis, it is first reached at 3.99 eV across c and 4.25 eV along c.", "Up to 10 eV, the mean ε₂, smoothed, has a peak of 12 at 7.5 eV.", "Sunlight (AM1.5G) offers 1.1 mA/cm² above the band gap of 3.18 eV, of which a film 500 nm thick on a mirror, with no reflection at its front, absorbs 0.1 by direct transitions. With only the radiative loss of a perfect absorber with that gap, a film's efficiency would be 0.2%.", "Spin–orbit coupling, which is left out, narrows the least direct gap by 0.14 eV, and may move the onsets by as much.", "The remaining notes are on the crystal's structure and ground state.", "Learned potentials relaxed some other structures of this formula and put them higher, and DFT didn't calculate them, so one may still be lower."]}, "run_times": {"this_property": ["HSE06 single point (5 atoms, 144 k-points): 8 s on 16 vCPUs (AMD EPYC).", "r²SCAN single point with independent-particle optics, 2 runs (5 atoms, 243 k-points): 5 s (1 k-point for the optics, 20 empty bands) and 2.5 min (29 empty bands) on 4 vCPUs (AMD EPYC).", "Together these used 12 vCPU-minutes."]}}